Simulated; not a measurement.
{"formula": "Co3O5F", "space_group": "P2/m", "property": "magnetic ground state among collinear orders", "method": {"name": "r²SCAN+U (U = 2.3 eV on Co)", "program": "dft", "known_error": "On oxides and halides with a U in our tests, it told rightly whether a magnet has a net moment or is an antiferromagnet in 158 of 184, missed measured ordered moments by 0.3 μB on average, and gave an order to 10 of 11 that really have none. Its competing phases and elements may have used any of our builds. Put on one zero, their energies agreed within 0.13 meV per atom in nine of ten, but about one magnetic run in fifty ended in another state."}, "notes": ["The moments are spins alone, and a site's is that within a sphere whose radius is about 0.4 of its atom's shortest bond.", "A label such as Co1 counts that element's sites, in the structure's order."], "caution": "Some of these results are doubtful; see the notes after them.", "values": {"magnetic_order": "ferromagnetic", "kind_of_order_is_decided_in_this_method": true, "net_moment_μB_per_formula_unit": 2.0, "magnetisation_T": 0.3, "site_moments_μB": {"Co1": 0.56, "Co2": 0.72, "Co3": 0.14, "Co4": 0.24, "O1": 0.15, "O2": 0.17, "O3": 0.25, "O4": 0.15, "O5": 0.14}, "spin_polarisation_at_fermi_level_percent": -100, "whole_band_gap_of_the_insulating_spin_eV": 1.39, "list_of_orders": [{"order": "parallel spins", "energy_meV_per_magnetic_atom": 0}, {"order": "spins opposed in none of the Co1–Co1 pairs at 2.84 Å and all of the Co2–Co4 pairs at 4.28 Å", "energy_meV_per_magnetic_atom": 102}, {"order": "spins opposed in none of the Co1–Co1 pairs at 2.84 Å, all of the Co2–Co3 pairs at 3.28 Å, all at 3.34 Å, all of the Co3–Co4 pairs at 3.59 Å and none of the Co2–Co4 pairs at 4.28 Å (0.2 to 1.5 μB on Co)", "energy_meV_per_magnetic_atom": 175}, {"order": "spins opposed in all of the Co1–Co1 pairs at 2.84 Å, half of the Co2–Co3 pairs at 3.28 Å and half at 3.34 Å (0.6 to 2.7 μB on only 2/3 of the Co)", "energy_meV_per_magnetic_atom": 516}]}, "structure": {"cell": {"a": 4.396, "b": 2.843, "c": 12.607, "beta": 91.27}, "sites": [["Co", "1a", 0, 0, 0], ["Co", "1h", 0.5, 0.5, 0.5], ["Co", "2m", 0.0197, 0, 0.6608], ["Co", "2n", 0.4824, 0.5, 0.8394], ["O", "2m", 0.3262, 0, 0.4264], ["O", "2m", 0.3317, 0, 0.7601], ["O", "2m", 0.3373, 0, 0.0887], ["O", "2n", 0.1582, 0.5, 0.9257], ["O", "2n", 0.1796, 0.5, 0.5894], ["F", "2n", 0.1683, 0.5, 0.2596]], "relaxed_in": "r²SCAN+U (U = 2.3 eV on Co)", "starting_structure": "a calculated one from the Materials Project"}, "ground_state": {"method": "r²SCAN+U", "program": "dft", "energy_above_hull_meV_per_atom": 171}, "notes_on_the_results": {"notes": ["By their coarse meshes of k-points, the list's energies can be several meV off.", "The polarisation is averaged over about 0.1 eV, and is negative since it favours the minority spin.", "This is the lowest state found from 48 collinear starts. The list's distances and energies, per magnetic atom, are from rougher runs with fewer k-points, on the structure relaxed from parallel spins. With the two compared states relaxed and with the full k-points, the best other state (spins opposed in none of the Co1–Co1 pairs at 2.84 Å, all of Co2–Co3 at 3.28 Å, all at 3.34 Å, all of Co3–Co4 at 3.59 Å and none of Co2–Co4 at 4.28 Å) lies 47 meV per magnetic atom higher. The list leaves out further states, from +177 up. The atoms that count as magnetic here are 1/3 of the Co.", "The best other state, which lay at +175 meV per magnetic atom in the rougher runs, has relaxed into a structure that differs from the ground state's by a strain of up to 1.9% and shifts of up to 0.18 Å. A start with parallel spins that is relaxed from there reaches no clearly lower form.", "The electrons with a U may settle in several states, and this is the lowest that a search found in this cell. A run that starts from free atoms' orbitals, with high parallel spins, ends instead in another metallic state with moments of 2.4 μB. That lies 50 meV per atom above the lowest state that a search of the orbitals finds, with both on a starting guess that a learned potential had relaxed and DFT hadn't.", "It is a half-metal, with its gap in the majority spin.", "The crystal comes out as a metal with its U, which suits insulators: a U favours moments, and an order of charges or orbitals that would open a gap can be missed."]}}